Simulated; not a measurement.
{"formula": "CaMg2N2", "space_group": "P-3m1", "property": "orbital make-up of the electronic states", "method": {"name": "r²SCAN, with Löwdin's projections of the states", "program": "our DFT code", "known_error": "In our tests on 61 crystals, our DFT code and VASP agreed within 0.05 eV on a centre and 1 point on a share nine times in ten, but another choice of orbitals often changes a share by 10 to 60% of itself, and typically moves a centre by 0.1 eV, or by 0.3 for an early metal's d and 0.7 for a metal's p."}, "notes": ["Our DFT code projects the states on free atoms' orbitals, made orthogonal by Löwdin's method, and our own script averages over energy, so counts and shares are approximate.", "A shell's centre is the mean energy of the middle 80% of its filled states, over all its element's atoms, and its marks are the means around their 10% and 90% points. Its count includes its share of the bonds, so a formally empty shell has one too.", "What a shell has below the lowest energy that is counted, as in the 2s bands of N, O and F, is left out, so its count can be short.", "Energies are from the valence-band top, and states are counted down to −12 eV. A shell may have gaps between its marks, so its centre is a mean and needn't be a level. Weight in a distant band can pull a mark far out, and the centre too.", "The shares of the highest filled and the lowest empty state are means over any states that are degenerate with them. Those within 0.3 eV can differ, since a flatter band nearby can outweigh that state.", "The rest of the states lies in shells that aren't named, such as most elements' outer s, or in no orbital, as between the atoms. At the lowest empty state it is so large that the named shells are a poor description. Most metals' empty p shells aren't projected on, so their neighbours' counts and shares take in part of that weight.", "The empty d shell of Ca is projected on for the shares, and not for the counts.", "The d shell of Ca is wide enough to take in part of the neighbours' states, so its weight in the filled states can be too high.", "The remaining notes are on the crystal's structure and ground state.", "The gap in r²SCAN is typically 20 to 30% too narrow, by our tests."], "values": {"filled_shells": {"N 2p": {"electrons_per_atom": 5.0, "centre_eV": -1.42, "lower_mark_eV": -3.0, "upper_mark_eV": -0.5}}, "shares_within_0.3_eV_of_the_valence_band_top_percent": {"N 2p": 94, "Ca 3d": 2, "the rest": 4}, "shares_within_0.3_eV_of_the_conduction_band_bottom_percent": {"Ca 3d": 62, "N 2p": 6, "the rest": 33}, "shares_of_the_highest_filled_state_percent": {"N 2p": 96, "the rest": 4}, "shares_of_the_lowest_empty_state_percent": {"Ca 3d": 3, "the rest": 97}}, "structure": {"cell": {"a": 3.53, "c": 6.055}, "sites": [["Ca", "1a", 0, 0, 0], ["Mg", "2d", "1/3", "2/3", 0.3598], ["N", "2d", "1/3", "2/3", 0.733]], "relaxed_in": "r²SCAN", "starting_structure": "a calculated one from the Materials Project"}, "ground_state": {"method": "r²SCAN", "program": "our DFT code", "energy_above_hull_meV_per_atom": 0, "magnetic_order": "none"}, "run_times": {"this_property": ["Our DFT code, r²SCAN single point with density of states, 2 runs (5 atoms, 256 k-points, 2,916-point k-mesh for the density of states): 6 to 7 s each on 4 vCPUs.", "Of these, the runs added for the analysis of the shells used 28 vCPU-seconds.", "Of these, the runs added for the analysis of the band edges used 24 vCPU-seconds."]}}